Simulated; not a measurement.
{"material": "amorphous As₄₂Ge₁₃Te₂₅Se₂₀", "nominal_atomic_percent": {"As": 42.0, "Ge": 13.0, "Se": 20.0, "Te": 25.0}, "how_its_cells_were_made": "A learned potential (a NEP) cooled 6 melts of about 100 atoms (starting temperature 1200 K) at 0.7 K/ps, under 0.3 GPa, and another, PET-MAD, annealed them. VASP, in r²SCAN+rVV10 without spin, then relaxed each glass's atoms and volume at 0 K. The melts were cooled under a load, which was chosen to bring six trial glasses near their measured densities. So fast a quench leaves more disorder than a real glass has, and the composition may really crystallise or unmix.", "cell": "Number 1 of 6. One cell's values scatter about the glass's.", "atoms_in_the_cell": {"As": 42, "Ge": 13, "Se": 20, "Te": 25}, "structure": {"method": "A learned potential's quench, last relaxed in r²SCAN+rVV10 by our DFT code.", "cubic_cell_side_angstrom": 14.424, "positions_angstrom": {"As": [[1.33, 2.15, 5.15], [8.07, 0.15, 2.49], [0.72, 4.7, 10.34], [11.65, 7.61, 5.34], [10.24, 2.89, 10.97], [1.39, 4.16, 6.68], [2.66, 0.39, 0.5], [13.7, 7.96, 8.51], [11.33, 5.13, 5.51], [13.2, 3.21, 10.74], [4.83, 1.51, 3.28], [3.42, 4.68, 5.34], [0.1, 3.36, 14.39], [14.2, 10.85, 5.68], [9.37, 6.06, 8.16], [1.85, 0.1, 8.51], [4.37, 5.87, 7.25], [1.61, 12.09, 12.25], [7.94, 2.58, 11.77], [3.78, 2.22, 5.44], [1.2, 6.98, 5.1], [8.25, 11.96, 5.56], [2.47, 12.06, 8.52], [1.97, 9.44, 10.01], [6.68, 0.39, 4.53], [11.23, 8.77, 10.45], [1.53, 7.13, 8.96], [11.62, 7.89, 2.89], [12.75, 10.61, 11.22], [13.88, 9.42, 13.12], [13.05, 2.34, 8.43], [7.95, 13.86, 8.62], [1.83, 9.58, 12.46], [7.97, 4.04, 7.71], [13.46, 6.3, 2.47], [14.22, 10.3, 9.23], [7.8, 9.32, 9.16], [7.97, 8.58, 2.91], [6.28, 7.07, 6.21], [4.94, 12.5, 8.48], [7.13, 7.01, 8.58], [14.07, 1.07, 11.78]], "Ge": [[4.44, 7.42, 1.73], [13.1, 5.42, 0.14], [13.89, 8.39, 6.09], [10.63, 1.88, 8.71], [5.76, 10.23, 14.03], [9.12, 10.1, 1.3], [9.6, 13.03, 3.75], [10.38, 2.13, 0.71], [1.63, 3.92, 12.48], [5.72, 12.03, 10.79], [3.47, 12.82, 13.68], [1.97, 8.57, 3.36], [3.79, 4.07, 0.61]], "Se": [[5.23, 5.19, 2.12], [3.44, 5.32, 13.05], [9.48, 2.46, 6.7], [9.48, 6.72, 2.78], [9.14, 2.29, 2.76], [3.98, 11.12, 0.85], [2.83, 7.79, 6.83], [5.41, 13.61, 12.5], [5.32, 9.87, 11.69], [4.37, 8.77, 3.69], [1.69, 3.74, 1.73], [8.08, 12.3, 10.45], [0.73, 0.21, 6.36], [2.15, 7.55, 1.19], [10.36, 13.94, 8.64], [10.74, 11.55, 2.25], [3.27, 14.19, 2.89], [4.49, 1.11, 7.31], [7.69, 11.55, 0.07], [6.09, 7.93, 0.1]], "Te": [[2.3, 1.41, 11.88], [7.33, 4.87, 5.3], [9.65, 5.47, 10.71], [4.96, 1.86, 14.42], [6.67, 1.47, 9.82], [8.93, 9.49, 5.19], [2.36, 11.3, 6.01], [0.32, 10.59, 3.13], [10.26, 9.94, 8.27], [2.43, 3.25, 8.95], [5.77, 10.13, 7.65], [13.48, 6.89, 12.39], [13.91, 13.95, 9.69], [10.96, 14.01, 12.32], [11.55, 14.1, 5.12], [9.07, 9.04, 11.95], [12.76, 4.04, 3.54], [0.35, 12.57, 0.08], [8.71, 0.65, 13.49], [5.93, 12.33, 4.35], [10.69, 8.68, 14.19], [12.24, 0.23, 0.61], [12.53, 4.95, 7.83], [10.62, 4.59, 14.18], [13.52, 0.21, 3.24]]}}, "density": {"method": "The volume that VASP's r²SCAN+rVV10 gave after the learned potential's quench.", "known_error": "It was about 4% under the measured density in 32 chalcogenide glasses and films.", "g_per_cm3": 4.9}, "thermal_conductivity": {"method": "Calculated by the harmonic theory of Allen and Feldman, in r²SCAN+rVV10 without spin, by our plane-wave PAW DFT code. That relaxed the cell's atoms again at its volume, to 0.003 eV/Å, and found its force constants by perturbation theory, at 300 eV and Γ. They were interpolated to 4×4×4 wavevectors, with the long-ranged forces of the Born charges. A mode's diffusivity sums its couplings to the others by the heat flux, and we gave that sum's delta function a Gaussian's standard deviation of 0.39 meV, which is four spacings of the lower half of the modes. The modes have Bose–Einstein statistics, and the structure is frozen at every temperature. Anharmonicity, the long free paths of sound waves, any electrons' heat and a film's interfaces are left out.", "known_error": "It usually reads low, and it failed its check on changes. For about 35 chalcogenide glasses and films at room temperature, it gave a median of about 0.75 of the measured value, and 0.6 to 1.15 for eight in ten. Most bulk selenides read about 0.7, as did Ge₂Sb₂Te₅, the best-measured film, while one laboratory's films and two Te-rich glasses mostly read high. It followed the changes among bulk Ge–Ga–Se glasses, but among like tellurides it did worse than assuming none. Other temperatures are unchecked, and many such glasses soften or crystallise below 600 K.", "at_300_k_w_per_m_k": 0.152, "along_x_y_and_z_at_300_k_w_per_m_k": [0.135, 0.161, 0.162], "by_temperature_w_per_m_k": {"100 K": 0.14, "150 K": 0.147, "200 K": 0.15, "250 K": 0.152, "300 K": 0.152, "400 K": 0.153, "500 K": 0.154, "600 K": 0.154}}, "dielectric_response": {"method": "Perturbation theory in r²SCAN+rVV10 by our DFT code, on one shifted k-point, with the ions' part from the harmonic modes at Γ. One soft mode can dominate that part in a cell.", "known_error": "These weren't checked against measurements, and defect levels in a quenched cell's gap can inflate them. In 99 chalcogenide cells the electronic constant was a median 6% above that of a method in VASP, and the static one 9%. In this cell, the program warned that the k-points may be too few for this response.", "electronic_dielectric_constant": 12.9, "static_dielectric_constant": 19.8, "mean_born_charges_e": {"As": 0.56, "Ge": 2.17, "Se": -1.5, "Te": -0.86}}, "run_times": ["r²SCAN+rVV10 relaxation, perturbation theory with a field and Allen–Feldman sums in our DFT code (100 atoms): 1,309 s on 16 vCPUs (AMD EPYC)."]}